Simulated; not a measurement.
{"formula": "LaSi", "space_group": "Pnma", "property": "relaxed structure and ground state", "method": {"name": "rev-vdW-DF2", "program": "VASP 6.6.1", "in_general": "The crystal is relaxed with density functional theory in VASP, a plane-wave PAW code, using rev-vdW-DF2, a nonlocal van der Waals functional, with spin. DFT starts from a learned potential's guess (PET-MAD or PET-OMat) where that lies near the starting structure, and from the starting structure too where the guess goes far. A few collinear magnetic orders are tried wherever a moment survives, and the relaxation keeps the starting symmetry unless such an order lowers it. All this is at 0 K, for perfectly ordered crystals, without zero-point energy, spin–orbit coupling or a Hubbard U. VASP gives the energies, forces and stresses, and our own optimiser moves the atoms and the cell, with the stress corrected for the finite cutoff."}, "structure": {"cell": {"a": 8.434, "b": 3.99, "c": 6.014}, "sites": [["La", "4c", 0.1798, 0.25, 0.1126], ["Si", "4c", 0.0337, 0.25, 0.6186]], "relaxed_in": "rev-vdW-DF2", "starting_structure": "a measured one from the Crystallography Open Database", "before_relaxation": {"space_group": "Pnma", "cell": {"a": 8.38, "b": 3.99, "c": 6.02}, "sites": [["La", "4c", 0.1801, 0.25, 0.1136], ["Si", "4c", 0.0303, 0.25, 0.6087]]}}, "values": {"volume_Å3_per_atom": 25.3, "density_g_per_cm3": 5.48, "formation_energy_eV_per_atom": -0.748, "band_gap_eV": 0.0, "magnetic_order": "none"}, "measured": ["Measured at an unlisted temperature: a = 8.380 Å, b = 3.990 Å and c = 6.020 Å (Raman and Steinfink, Acta Crystallographica 22, 688, 1967; COD 2310388). The relaxed volume is 0.5% larger. In the measured cell, the relaxed fractional coordinates put every atom within 0.07 Å of its measured place. One Si atom's 2 nearest Si in the measured crystal lie at a mean of 2.44 Å, and in the relaxed one the same atoms lie at a mean of 2.52 Å. Either the calculation or the measurement may be at fault, since published coordinates are often much less sure than the cell."], "notes_on_the_results": {"notes": ["Relaxed LaSi: space group Pnma, 8 atoms in the primitive cell, 25.30 Å³ per atom, 5.48 g/cm³", "Neighbours: La has 7 Si at 3.13 to 3.29 Å and 8 La (4 at 3.80, 2 at 3.87 and 2 at 3.99 Å). Si has 2 Si at 2.52 Å (105° apart) and 7 La at 3.13 to 3.29 Å.", "Formation energy: −0.748 eV per atom, from double hcp La (space group P6_3/mmc) and Si (space group Fd-3m).", "Magnetism: no moments. No lower state came from starting with parallel spins.", "Band gap (rev-vdW-DF2): none, so it is a metal. The density of states at the Fermi level, averaged over about 0.1 eV, is 0.90 per eV per atom."]}, "run_times": {"this_calculation": ["VASP, rev-vdW-DF2 single point, 4 runs (8 atoms): from 27 s (120 k-points, light settings) to 85 s (120 k-points, spin-polarised, light settings) on 16 vCPUs (AMD EPYC), summing to 3.7 min.", "The learned potential PET-OMat, finite-difference Hessian to precondition DFT's relaxation, 2 runs (8 atoms): 8 to 11 s each on 4 vCPUs (AMD EPYC).", "VASP, rev-vdW-DF2 relaxation, 2 runs (8 atoms): 2.7 min (240 k-points, 3 steps) and 3.6 min (96 k-points, 4 steps) on 16 vCPUs (AMD EPYC).", "VASP, rev-vdW-DF2 single point with band energies (8 atoms, 240 k-points, bands at 138 k-points): 2.8 min on 16 vCPUs (AMD EPYC).", "Together these used 3.4 vCPU-hours."]}}